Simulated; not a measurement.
{"formula": "La7Pt4Au", "space_group": "Cm", "property": "plasma frequency and Fermi velocity", "method": {"name": "r²SCAN", "program": "The DFT code and BoltzTraP2 26.3.1", "known_error": "In our tests on 28 metals, its plasma frequencies missed the measured ones by 13% in the median and were mostly too high, most of all in the magnets Fe and FeSn, at 1.7 and 2.6 times the measured."}, "notes": ["BoltzTraP2 interpolated the bands from 1301 irreducible k-points. The sums over the Fermi surface are at 300 K, without spin–orbit coupling. The plasma frequency is Drude's, unscreened. All electrons are taken to have one mean free path λ, which isn't calculated. Correlations that make electrons heavier are left out."], "structure": {"cell": {"a": 14.132, "b": 4.113, "c": 12.815, "beta": 103.29}, "sites": [["La", "2a", 0, 0, 0], ["La", "2a", 0.0881, 0, 0.5749], ["La", "2a", 0.2912, 0, 0.4328], ["La", "2a", 0.3914, 0, 0.7351], ["La", "2a", 0.5469, 0, 0.2788], ["La", "2a", 0.7012, 0, 0.8368], ["La", "2a", 0.7814, 0, 0.1388], ["Pt", "2a", 0.0462, 0, 0.7877], ["Pt", "2a", 0.1608, 0, 0.2075], ["Pt", "2a", 0.347, 0, 0.9661], ["Pt", "2a", 0.7419, 0, 0.6059], ["Au", "2a", 0.9251, 0, 0.366]], "relaxed_in": "r²SCAN", "starting_structure": "a calculated one from the Alexandria database"}, "values": {"plasma_frequency_eV": 2.23, "rms_fermi_velocity_1e5_m_per_s": 2.76, "resistivity_times_mean_free_path_1e-16_ohm_m2": 29.3, "lowest_plasma_frequency_eV": 2.03, "highest_plasma_frequency_eV": 2.43, "resistivity_times_mean_free_path_along_best_axis_1e-16_ohm_m2": 25.5, "resistivity_times_mean_free_path_along_worst_axis_1e-16_ohm_m2": 34.2}, "ground_state": {"method": "r²SCAN", "program": "dft", "energy_above_hull_meV_per_atom": 45, "magnetic_order": "none"}, "notes_on_the_results": {"notes": ["The plasma frequency is 2.43 eV at 3° from the normal to the bc plane, 2.22 along b and 2.03 at 3° from c, with a root mean square of 2.23. On their own k-mesh, these sums have 0.76 states per eV and atom at the Fermi level.", "The resistivity times λ is 25.5 × 10⁻¹⁶ Ω m² at 13° from the normal to the bc plane, 29.5 along b and 34.2 at 13° from c, with a harmonic mean of 29.3."]}, "run_times": {"this_property": ["r²SCAN single point with band energies, 8 runs (12 atoms, 120 k-points): from 62 s (bands at 651 k-points) to 2.2 min (bands at 320 k-points) on 16 vCPUs, summing to 12 min.", "BoltzTraP2, band interpolation and Boltzmann transport, 4 runs (12 atoms, 9 bands): from 4 s (180 irreducible k-points) to 8 s (1,301 irreducible k-points) on 4 vCPUs (Intel Xeon), summing to 21 s.", "Together these used 3.1 vCPU-hours."]}}